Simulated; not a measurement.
{"material": "amorphous Si₇₉H₂₁ at 2.302 g/cm³", "family": "covalent amorphous films", "design": {"base": "Si", "second": "H", "second_percent": 21, "third": null, "third_percent": 0, "fourth": null, "fourth_percent": 0, "packing": 103}, "nominal_atomic_percent": {"H": 21.0, "Si": 79.0}, "method": "One cell of this glass, which learned potentials quenched from the melt and DFT then relaxed. One cell's values scatter about the glass's. Springs hindered gas molecules from forming while it was hot, and where there is Si they also hinder any O from bonding to C or H. The density is an input. So fast a quench leaves far more dangling bonds than a real film has, and the composition may really crystallise or unmix. VASP then calculated the cells in r²SCAN+rVV10 at one k-point, without spin. A cell counts as relaxed if no force is over 0.15 eV/Å. A learned potential proposes how the ions follow a strain or a field, and directions in which it slides are pinned. That can leave one cell's modulus a fifth too high. The moduli are Voigt's averages, an upper bound. Neighbours are counted within 0.4 Å of the sum of their covalent radii but not across four-membered rings, and their means are over the atoms other than hydrogen. The mean bond length averages each kind of bond's median, and leaves out bonds to hydrogen. The formation energy is from the elements' crystals and molecules, whose runs had their own cutoff and k-meshes, with no correction. The electrons' responses are plain r²SCAN's. The spectrum is of independent electrons on a finer mesh, with the empty bands raised by HSE06's shift. The index is at 633 nm, from ε∞ in a finite field, with that spectrum's dispersion. A defect's absorption can pull a cell's index below √ε∞.", "check_against_measurements": {"summary": "Against measurements on deposited films, at their measured densities, this method's mean error, and its root-mean-square error in a change, were: Young's modulus 15% high and 31% (9 cases, and 4 with no value); index 31% high and 76% (10 cases, and 7 with no value); dielectric constant κ 4% low and 23% (13 cases, and 1 with no value). Over amorphous materials of all sorts, they were 1% high and 2% for 50 bond lengths, and 1% high and 13% for 53 coordination numbers. The index did no better than predicting no change. No formation energy or thermal conductivity was compared.", "properties": {"Young's modulus": {"bar": "missed, with an error in a change of 31%, against a bar of 22% and 143% for predicting no change", "least_change_taken_as_resolved": "37%"}, "dielectric constant κ": {"bar": "missed, with an error in a change of 23%, against a bar of 15% and 40% for predicting no change", "least_change_taken_as_resolved": "27%"}, "mean bond length": {"bar": "missed, with an error in a change of 2.7% among films, against a bar of 2% and 22% for predicting no change", "least_change_taken_as_resolved": "4%"}, "mean coordination number": {"bar": "missed, with an error in a change of 13% (15% among films), against a bar of 10% and 69% for predicting no change", "least_change_taken_as_resolved": "17%"}}, "failed": {"refractive index": "an error in a change of 76%, against a bar of 3.5% and 18% for predicting no change"}}, "atoms_in_the_cell": {"H": 24, "Si": 91}, "density_g_per_cm3": 2.302, "youngs_modulus_gpa": 105.953, "mean_coordination": 4.011, "mean_bond_length_angstrom": 2.316, "formation_energy_ev_per_atom": 0.239, "pressure_gpa": 5.107, "static_dielectric_constant": 13.967, "refractive_index": 4.066, "bulk_modulus_gpa": 76.991, "shear_modulus_gpa": 41.693, "electronic_dielectric_constant": 12.223, "hse06_gap_between_levels_at_gamma_ev": 1.03, "failures": [], "structure_from_the_learned_potential": {"cubic_cell_side_angstrom": 12.3, "positions_angstrom": {"H": [[10.994, 8.449, 6.219], [11.09, 7.852, 3.5], [8.399, 6.056, 8.134], [5.803, 5.78, 9.098], [8.721, 7.622, 9.91], [7.349, 6.736, 11.631], [11.924, 10.378, 5.505], [2.833, 6.546, 3.324], [8.417, 8.033, 7.017], [11.33, 8.674, 0.131], [7.863, 8.45, 0.912], [9.867, 8.962, 1.695], [8.305, 8.87, 3.082], [1.062, 9.009, 4.575], [6.608, 6.372, 7.044], [1.694, 8.722, 9.018], [6.116, 11.855, 3.517], [11.053, 8.683, 8.731], [8.476, 5.764, 1.196], [5.989, 7.506, 4.983], [7.086, 9.262, 4.574], [9.888, 6.04, 6.491], [8.955, 6.546, 3.367], [9.608, 3.586, 0.954]], "Si": [[3.008, 6.437, 7.819], [3.897, 4.79, 6.471], [5.372, 11.496, 4.79], [0.215, 2.277, 11.62], [6.783, 1.192, 7.406], [9.685, 8.408, 0.335], [5.073, 5.496, 3.465], [5.727, 0.095, 10.651], [2.105, 3.084, 2.767], [7.274, 2.144, 2.122], [4.468, 0.349, 1.345], [5.338, 2.551, 0.968], [6.806, 4.539, 4.594], [7.55, 3.468, 10.343], [12.275, 11.227, 9.924], [9.277, 6.404, 9.264], [10.17, 4.784, 5.742], [1.242, 12.164, 8.15], [6.372, 10.358, 11.605], [8.18, 1.363, 5.558], [4.815, 6.894, 9.144], [3.558, 0.207, 11.558], [3.963, 4.177, 1.964], [11.815, 0.741, 6.942], [4.694, 8.034, 5.506], [0.077, 3.061, 1.575], [4.454, 1.33, 4.906], [10.304, 1.751, 8.36], [0.116, 4.416, 6.118], [3.153, 10.439, 10.56], [9.135, 3.052, 6.864], [8.639, 10.411, 9.04], [8.179, 0.078, 1.673], [6.511, 2.278, 4.26], [12.221, 6.892, 3.302], [7.171, 3.396, 8.051], [6.172, 4.991, 6.742], [9.176, 3.375, 2.368], [0.902, 6.383, 5.303], [1.783, 8.452, 7.552], [5.668, 4.017, 11.495], [4.969, 0.281, 8.474], [5.596, 7.178, 2.043], [2.906, 1.427, 8.492], [3.169, 2.582, 6.456], [10.801, 10.142, 8.529], [1.105, 9.448, 10.88], [8.648, 10.08, 11.3], [1.956, 5.377, 9.483], [10.849, 1.875, 2.984], [3.038, 0.963, 3.048], [1.928, 10.222, 4.634], [4.403, 9.225, 12.02], [0.719, 7.126, 10.514], [11.516, 6.548, 8.778], [2.32, 10.563, 6.886], [0.345, 9.428, 0.755], [9.249, 12.266, 11.958], [0.942, 6.253, 0.338], [11.985, 11.424, 1.657], [6.312, 11.048, 1.522], [9.46, 4.693, 10.776], [9.732, 5.992, 0.429], [0.13, 4.425, 8.469], [3.244, 6.315, 4.804], [1.128, 12.009, 3.44], [1.54, 7.868, 1.906], [11.61, 5.307, 1.657], [5.376, 8.623, 7.734], [11.578, 0.175, 11.848], [12.082, 7.654, 6.84], [12.25, 1.273, 4.744], [8.45, 0.392, 8.776], [8.917, 5.136, 3.838], [7.125, 8.899, 2.195], [3.782, 8.681, 1.916], [3.035, 5.392, 0.205], [10.929, 11.005, 6.412], [4.24, 7.074, 11.354], [7.291, 10.4, 5.507], [1.427, 2.953, 4.99], [7.74, 1.227, 10.777], [10.042, 11.957, 2.891], [3.457, 4.064, 10.7], [6.121, 6.183, 12.287], [11.148, 3.227, 9.975], [2.408, 2.042, 10.713], [9.187, 11.616, 5.038], [4.064, 9.725, 4.006], [4.118, 10.462, 8.336], [7.567, 9.183, 7.439]]}}, "structure_relaxed_by_dft": {"cubic_cell_side_angstrom": 12.3, "positions_angstrom": {"H": [[10.888, 8.447, 6.26], [11.07, 7.828, 3.553], [8.357, 6.018, 8.155], [5.777, 5.798, 9.112], [8.683, 7.658, 9.893], [7.353, 6.739, 11.551], [11.944, 10.383, 5.513], [2.637, 6.486, 3.223], [8.419, 8.052, 6.989], [11.357, 8.666, 0.127], [7.903, 8.44, 0.902], [9.92, 8.986, 1.756], [8.297, 8.921, 3.097], [1.059, 9.022, 4.566], [6.656, 6.374, 7.056], [1.737, 8.747, 9.021], [6.13, 11.855, 3.477], [11.096, 8.714, 8.737], [8.453, 5.762, 1.235], [6.027, 7.458, 4.99], [7.099, 9.237, 4.598], [9.902, 6.009, 6.545], [8.989, 6.516, 3.384], [9.601, 3.571, 0.947]], "Si": [[2.965, 6.482, 7.791], [3.889, 4.842, 6.479], [5.379, 11.486, 4.746], [0.232, 2.302, 11.635], [6.791, 1.181, 7.401], [9.687, 8.43, 0.4], [5.119, 5.512, 3.432], [5.726, 0.094, 10.635], [2.128, 3.122, 2.769], [7.257, 2.162, 2.104], [4.462, 0.358, 1.335], [5.326, 2.567, 0.943], [6.807, 4.532, 4.605], [7.568, 3.469, 10.351], [12.287, 11.24, 9.958], [9.23, 6.411, 9.282], [10.176, 4.755, 5.778], [1.218, 12.182, 8.162], [6.387, 10.332, 11.544], [8.188, 1.353, 5.549], [4.781, 6.911, 9.132], [3.558, 0.213, 11.539], [3.988, 4.199, 1.942], [11.8, 0.776, 6.941], [4.698, 7.95, 5.482], [0.092, 3.066, 1.591], [4.456, 1.328, 4.902], [10.283, 1.738, 8.391], [0.127, 4.407, 6.131], [3.14, 10.442, 10.545], [9.121, 3.038, 6.882], [8.647, 10.401, 9.054], [8.167, 0.087, 1.692], [6.507, 2.269, 4.253], [12.208, 6.871, 3.357], [7.158, 3.391, 8.058], [6.165, 5.003, 6.762], [9.178, 3.358, 2.371], [0.935, 6.39, 5.347], [1.686, 8.454, 7.546], [5.666, 4.019, 11.459], [4.968, 0.286, 8.456], [5.644, 7.161, 1.989], [2.897, 1.428, 8.478], [3.208, 2.61, 6.468], [10.818, 10.166, 8.543], [1.108, 9.415, 10.885], [8.674, 10.094, 11.324], [1.95, 5.404, 9.464], [10.86, 1.865, 2.991], [3.033, 0.984, 3.037], [1.939, 10.227, 4.643], [4.412, 9.247, 12.014], [0.67, 7.104, 10.523], [11.465, 6.531, 8.772], [2.278, 10.562, 6.903], [0.384, 9.395, 0.79], [9.26, 12.293, 11.983], [0.949, 6.24, 0.346], [11.98, 11.405, 1.661], [6.305, 11.057, 1.461], [9.459, 4.712, 10.81], [9.723, 5.996, 0.479], [0.12, 4.418, 8.477], [3.278, 6.242, 4.687], [1.135, 12.012, 3.44], [1.568, 7.8, 1.963], [11.626, 5.31, 1.682], [5.364, 8.614, 7.704], [11.592, 0.198, 11.871], [11.998, 7.639, 6.823], [12.28, 1.316, 4.747], [8.437, 0.376, 8.794], [8.932, 5.109, 3.867], [7.133, 8.914, 2.181], [3.8, 8.671, 1.908], [3.034, 5.362, 0.156], [10.958, 11.017, 6.425], [4.218, 7.098, 11.343], [7.297, 10.408, 5.495], [1.475, 2.984, 4.989], [7.743, 1.231, 10.796], [10.045, 11.949, 2.896], [3.478, 4.067, 10.62], [6.129, 6.205, 12.224], [11.136, 3.236, 9.997], [2.418, 2.056, 10.709], [9.216, 11.598, 5.041], [4.08, 9.682, 4.03], [4.117, 10.469, 8.302], [7.563, 9.195, 7.436]]}}, "run_times": ["melt and quenches on learned NEPs in LAMMPS, and an anneal on PET-MAD-S 1.6, 6 runs (114 to 115 atoms): 4,934 to 7,920 s each on 4 vCPUs (AMD EPYC).", "r²SCAN+rVV10 relaxation in VASP, 6 runs (114 to 115 atoms): 272 to 1,510 s each on 16 vCPUs (AMD EPYC).", "r²SCAN response to a field in VASP, 2 runs (115 atoms): 717 to 1,040 s each on 16 vCPUs (AMD EPYC, Intel Xeon).", "r²SCAN+rVV10 force constants in VASP, 2 runs (115 atoms): 295 to 443 s each on 16 vCPUs (AMD EPYC, Intel Xeon).", "r²SCAN+rVV10 elastic constants in VASP, 6 runs (114 to 115 atoms): 464 to 855 s each on 16 vCPUs (AMD EPYC, Intel Xeon).", "HSE06 levels in VASP, 4 runs (114 to 115 atoms): 53 to 129 s each on 16 vCPUs (AMD EPYC, Intel Xeon).", "r²SCAN optical spectrum in VASP, 4 runs (114 to 115 atoms): 205 to 415 s each on 16 vCPUs (AMD EPYC, Intel Xeon).", "r²SCAN response to a field in VASP, with no result, 2 runs: 34 to 39 s each on 16 vCPUs (AMD EPYC, Intel Xeon)."]}